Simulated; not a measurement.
{"property": "XPS core-level shifts at a defect", "host": "silicon", "formula": "Si", "space_group": "Fd-3m", "defect": "Ge on a site of Si next to a vacancy of Si", "symbol": "Ge_Si–v_Si(+2)", "charge": 2, "series": ["Core-level shifts of the host's atoms around a guest on a site of Si next to a vacancy of Si in silicon"], "method": "Every value is calculated by DFT, and not measured, in the plane-wave PAW program VASP 6.6.1. The cell has 216 sites, on a lattice from r²SCAN in our DFT code, with one mean-value k-point, a cutoff of 410 eV, a finer grid for the density than usual and the PAW files Ge_d_GW and Si_GW. The start is the lowest state of this charge in an earlier search of many sites, shapes and spins, in r²SCAN and HSE06. Its relaxation is in the meta-GGA r²SCAN, as a closed shell. That state's bonds, charges and core levels are used to choose at most three atoms, within 5.5 Å of the defect. On that structure, r²SCAN, the screened hybrid HSE06 and the GGA PBEsol give each one's binding energy as the difference of two total energies (ΔSCF), without and with a whole core hole. Its electron leaves the cell, the valence electrons relax, and the atoms and the other core electrons are held. The hole has no spin, and there is no spin–orbit coupling. Such an energy holds a constant of the PAW file, so only its shift is given, from a reference in the same supercell. Our own code aligns each cell with the perfect one by its far atoms' core levels, and takes out the potential of a charged defect's images, as Kumagai and Oba's point charges (Phys. Rev. B 89, 195205) in the crystal's calculated static permittivity. The warm-ups start from neutral atoms' density, which in a charged cell draws a harmless warning from VASP's mixer (BRMIX).", "definitions": "A positive shift is to a higher binding energy. It's that between two peaks of one sample, with one Fermi level, in the limit of few defects. A defect that moves the Fermi level also moves all the peaks together, which isn't counted. A charged defect's own potential is counted, with no screening by free carriers or by a nearby defect of the other sign. The initial-state part is from the Kohn–Sham core level in the ground state, and the screening part is the rest, which is negative where the electrons screen the hole better than at the reference. The final state is the one that an SCF with a closed shell reached, and there are no satellites, widths or intensities. Few atoms lie beside a dilute defect, so a shift doesn't show that its peak could be seen. A small v is a vacancy.", "lab_check": "This method missed its lab check, whose mark was a mean miss of 25%. On 36 shifts of a host's atom with one or two known bonds changed, r²SCAN's mean miss was 0.63 eV, or 56% of the measured shifts' mean size (59% in HSE06 and 52% in PBEsol). Of the 34 that were measured at 0.3 eV or more, it gave 33 the right sign and 1 almost no shift, but it gave the smaller shift of Si–H in silicon the wrong sign. All are lines of O, C, Si, Ge or As, so no metal's line was checked, and none was measured at a lone defect in a bulk crystal. They are of the same bond at a surface, at an interface or in a film, where its strain, screening and charge differ. Our shift was too large in 13 of the 14 where our defect was charged (mostly O–H), and too small in 15 of the 22 where it was neutral. On 6 shifts between two forms of a guest, mostly in heavily doped or implanted samples, r²SCAN's mean miss was 2.55 eV (89%), with every sign right. Most of that miss is from two shifts in SiO₂ between forms of opposite charge, which it made about 2.5 times too large.", "known_error": "In our tests in r²SCAN, a cell about twice as large moved 35 shifts at 16 charged defects by a mean 0.02 eV (1.5% of their mean size) and at most 0.08, and 12 shifts at 6 neutral ones by a mean 0.04 eV (6%) and at most 0.15, at a deep defect in silicon. A cutoff of 600 eV with harder PAW files for the light elements moved 20 shifts by a mean 0.01 eV (0.7%). Like atoms' core levels in the perfect cells differ by up to 0.04 eV, and mostly by under 0.01, so a shift of under 0.1 eV means little. Searching 61 defects again, with three times the random moves, found a lower state at 7 of their 183 stable charges (4%).", "notes": ["With one k-point, atoms that should be alike beside a deep defect in silicon can differ in their places and shifts, and the most shifted of them is the one given. ", "In our tests on a few gas molecules, the frozen core of this PAW file for Si made Si 2p shifts about 10% larger than all-electron ΔSCF's in PySCF with bonds to F or Cl, and about 20% with bonds to O."], "lines": [{"line": "Ge 2p", "atom": "Ge1", "which": "the defect's own Ge", "neighbours_in_r²SCAN": "3 Si at 2.41 Å", "against": "the line of Ge_Si(0) in the same crystal", "no_value": {"r²SCAN": "With the core hole, the far atoms feel about half of the usual charge or less, by a rough test of ours. So unless a filled defect level is only polarised, the valence band may have given the defect much of an electron, leaving a hole spread over the cell, whose energy this cell can't give."}}, {"line": "Si 2p", "atom": "Si6", "which": "the Si whose bonds the defect changes most, or one of several such, which is on or near a site of its own, 2.4 Å from the nearest part of the defect", "neighbours_in_r²SCAN": "3 Si at 2.35 to 2.38 Å and 1 Ge at 2.41 Å", "against": "the line of Si in the perfect crystal", "note": "With the hole the far atoms feel only part of the charge that they do of a hole in the perfect crystal (71% in r²SCAN and 74% in PBEsol). So some charge may have fallen towards that hole, or another final state may lie close by, and this shift is less sure.", "shift_eV": {"r²SCAN": 0.5, "HSE06": 0.55, "PBEsol": 0.47}, "agreement_between_methods": "The three methods agree on the sign. They span 0.08 eV, or 16% of their mean size.", "parts_in_r²SCAN_eV": {"initial_state": 0.61, "screening": -0.11}, "alignment_and_images_included_in_r²SCAN_eV": 0.31, "reference_sites_in_r²SCAN": [{"neighbours": "4 Si at 2.36 Å"}]}, {"line": "Si 2p", "atom": "Si7", "which": "of the Si at and around the defect, the one with the largest initial-state shift, which is on or near a site of its own, 2.5 Å from the nearest part of the defect", "neighbours_in_r²SCAN": "3 Si at 2.34 Å", "against": "the line of Si in the perfect crystal", "no_value": {"r²SCAN": "With the core hole, a level was partly filled."}}], "structure_in_r²SCAN": {"shape": "One Ge lies on a 4-fold site of Si, with 3 Si at 2.41 Å. A 4-fold site of Si is empty, 2.27 Å from the Ge.", "largest_force_eV_per_Å": 0.02, "triplet_above_the_closed_shell_at_this_structure_and_k_point_eV": 0.33, "references": {"Ge_Si(0)": "One Ge lies on a 4-fold site of Si, with 4 Si at 2.39 to 2.40 Å."}, "primitive_cell_Å": ["0.0000 2.7221 -2.7221", "-2.7221 -2.7221 0.0000", "0.0000 2.7221 2.7221"], "supercell_matrix": [[-3, -6, -3], [-3, 0, 3], [-3, 0, -3]], "nearest_image_Å": 16.3}, "run_times": ["r²SCAN relaxation in VASP, with core levels and a triplet's single point, 2 runs (215 to 216 atoms): 1,030 to 3,011 s each on 16 vCPUs (AMD EPYC).", "r²SCAN relaxation of the perfect cell in VASP, with core levels (216 atoms): 643 s on 16 vCPUs (AMD EPYC).", "r²SCAN single point in VASP, and its Bader charges in critic2 (216 atoms): 1,472 s on 16 vCPUs (AMD EPYC).", "r²SCAN single points without a core hole and with each, in VASP, from a semilocal warm-up, 3 runs (215 to 216 atoms): 648 to 2,515 s each on 16 vCPUs (AMD EPYC, Intel Xeon).", "HSE06 single point without a core hole, in VASP, from a semilocal warm-up, 2 runs (215 to 216 atoms): 1,165 to 2,339 s each on 16 vCPUs (AMD EPYC, Intel Xeon).", "HSE06 single point with a core hole, in VASP, from a semilocal warm-up, 2 runs (215 to 216 atoms): 1,392 to 1,443 s each on 16 vCPUs (AMD EPYC).", "PBEsol single points without a core hole and with each, in VASP, from a semilocal warm-up, 2 runs (215 to 216 atoms): 422 to 751 s each on 16 vCPUs (AMD EPYC).", "PBEsol single point without a core hole, in VASP, from a semilocal warm-up (216 atoms): 143 s on 16 vCPUs (Intel Xeon)."]}